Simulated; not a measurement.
{"formula": "CeRu3Si2", "space_group": "P6/mmm", "property": "optical response and colour of a metal", "method": {"name": "r²SCAN", "program": "dft", "known_error": "In our tests on 21 metals, its reflectance near 633 nm missed the measured one by 4 percentage points in the median, but by 19 to 28 in copper, TiN and AuAl₂, and in an earlier test by 38 in VN."}, "notes": ["The spectrum is that of independent particles, without local fields or spin–orbit coupling. The free electrons' damping isn't calculated, but taken as 0.1 eV. The transitions between bands are smeared by 0.1 eV, and their lifetimes, which would smooth peaks and dips, are left out.", "A reflectance is a flat surface's at normal incidence, and the colour is that of its mirror reflection in daylight. They and ε are means over polarisations. The film is free-standing and has that mean ε, and the sunlight is AM1.5G. The sphere is far smaller than the wavelength, and a value for a range is a mean over photon energy.", "These are the figures of the magnetic order that is given, and can change much with that order. The plasma energy and colour can be far off if the moments are false. Correlation, which makes the electrons of a narrow f band heavier, is left out, so the real plasma energies are probably lower. r²SCAN misplaces the f levels of Ce, so the transitions from or to them are unreliable.", "The lowest plasmon is taken as the first energy at which ε₁ rises through zero with an ε₂ under 2, or under 5 if that zero is sharp. The strongest peak of energy loss can lie far higher. Over 8 eV ε₁ often grazes zero, so the plasmon can be many eV wide, and another zero could have counted. Its energy hasn't been tested against measurement.", "The remaining notes are on the crystal's structure and ground state.", "r²SCAN leaves the 4f electron of trivalent Ce at the Fermi level, which can make an insulator a metal. A partly filled 4f shell has several states in r²SCAN, and a calculation can end in one that is up to 0.1 eV per atom above the lowest.", "r²SCAN can give a metal moments that are too large, or that the real one lacks, and can choose the wrong order."], "caution": "The crystal's structure or ground state is in some doubt; see the notes after the results.", "values": {"unscreened_plasma_energy_of_free_electrons_eV": 3.51, "least_unscreened_plasma_energy_over_polarisations_eV": 1.94, "polarisation_of_plasmon_and_onset": "along c", "lowest_plasmon_eV": 17.28, "interband_onset_eV": null, "reflectance_percent": {"450 nm": 51, "550 nm": 49, "633 nm": 55, "650 nm": 55}, "permittivity_at_633_nm": {"ε1": 1.7, "ε2": 18}, "interband_ε2": {"0.5 eV": 69, "0.75 eV": 53, "1 eV": 36, "1.25 eV": 26, "1.5 eV": 26, "2 eV": 18, "3 eV": 15, "5 eV": 7.7}, "colour_CIELAB": {"L*": 77, "a*": 5, "b*": 0, "C*": 5}, "sunlight_absorbed_by_an_opaque_piece_percent": 41, "daylight_through_a_10_nm_film_percent": 25, "width_of_hyperbolic_range_eV": 0.0, "absorption_of_a_small_sphere_in_water_um2_per_um3": {"400 to 700 nm": 15, "700 to 1350 nm": 4.4}, "mean_interband_ε2_from_800_to_2500_nm": 39}, "structure": {"cell": {"a": 5.696, "c": 3.469}, "sites": [["Ce", "1a", 0, 0, 0], ["Ru", "3g", 0.5, 0, 0.5], ["Si", "2c", "1/3", "2/3", 0]], "relaxed_in": "r²SCAN", "starting_structure": "a calculated one from the Materials Project"}, "ground_state": {"method": "r²SCAN", "program": "dft", "energy_above_hull_meV_per_atom": 93, "magnetic_order": "ferromagnetic", "kind_of_order_is_decided_in_this_method": false}, "notes_on_the_results": {"notes": ["The free electrons' plasma energy is 3.51 eV (1.9 across c and 5.4 along c). The plasmon is given for light polarised along c, where the crystal conducts best. That polarisation's ε₁ first rises through zero at 2.33 eV, but with an ε₂ of 8.3 that is too damped to count as a plasmon. The lowest zero that is sharp, or has little loss, is the plasmon at 17.28 eV.", "For light polarised along c, the ε₂ of the transitions between bands is already over 1 at 0.3 eV, the lowest energy that is looked at, so no onset is given. A clear window, in which it stays under 1 just above the plasmon, is looked for only where the plasmon lies under 5 eV.", "At 633 nm, by axis, ε is 6.8 + 21i across c and −8.4 + 11i along c. Depending on the polarisation, it reflects 50% across c and 64% along c, a contrast of 13 points by the unrounded values.", "The absorption of a small sphere of it in water has no strong, clear peak between 0.5 and 5 eV, but rises to 54 μm² per μm³ by 5 eV. The sphere's plasmon needs ε₁ near −3.5 and a small ε₂.", "From 0.3 eV, the lowest energy that is looked at, to 2.32 eV, ε₁ is negative for one polarisation and positive for another, and that is the widest of several such stretches. But to count as hyperbolic it has to be larger in size than ε₂ in both, and no such range is 0.05 eV wide. Within that stretch it comes nearest at 1.32 eV, where ε is 10 + 26i across c and −22 + 29i along c.", "The remaining notes are on the crystal's structure and ground state.", "The magnetic order is undecided, since the lowest states are too close to rank with confidence."]}, "run_times": {"this_property": ["r²SCAN single point with independent-particle optics (6 atoms, 1,600 k-points, 57 empty bands, spin-polarised): 57 min on 4 vCPUs (AMD EPYC)."]}}